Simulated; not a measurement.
{"formula": "CdSiP2", "space_group": "I-42d", "property": "an insulator's quasiparticle gap, with spin–orbit coupling", "method": {"name": "G₀W₀ with spin–orbit coupling, starting from the crystal as relaxed in r²SCAN", "program": "dft", "run_in": "G₀W₀ with spin–orbit coupling", "as_run": ["G₀W₀ from r²SCAN, by the DFT code, on the structure that r²SCAN relaxed in the DFT code, with the screening's full dependence on frequency and without phonons. Each band edge is then moved as spin–orbit coupling moves it in r²SCAN."], "by_quantity": ["band gap, least direct gap: G₀W₀ from r²SCAN, plus r²SCAN's shift by spin–orbit coupling"], "in_general": "One step of many-body perturbation theory corrects the band edges, usually r²SCAN's. With elements beyond Ni, each then moves as spin–orbit coupling moves it in r²SCAN. Excitons and phonons are left out. On 23 heavy-atom crystals it missed measured gaps by 0.2 eV on average and 0.9 at worst, mostly too wide. Beyond those, CsF's was 0.8 too narrow. Copper's filled d levels make gaps about 1 eV too narrow, probably partly because our basis is incomplete. The DFT code calculates the quasiparticle levels, and r²SCAN's with and without the coupling. Our own scripts extrapolate the first in plane waves and k-points, interpolate them onto the crystal's denser bands, and add the coupling's effect.", "caveats": ["No parameter was fitted to measurement, but r²SCAN is G₀W₀'s usual start here because it came nearest to measured gaps in tests, which may have included this crystal."]}, "notes": ["G₀W₀ from r²SCAN, by the DFT code, on the structure that r²SCAN relaxed in the DFT code, with the screening's full dependence on frequency and without phonons. Each band edge is then moved as spin–orbit coupling moves it in r²SCAN."], "structure": {"cell": {"a": 5.696, "c": 10.476}, "sites": [["Cd", "4a", 0, 0, 0], ["Si", "4b", 0, 0, 0.5], ["P", "8d", 0.2963, 0.25, 0.125]], "relaxed_in": "r²SCAN", "starting_structure": "a calculated one from the Open Quantum Materials Database"}, "values": {"band_gap_by_G₀W₀_plus_r²SCAN's_shift_by_spin–orbit_coupling_in_eV": 2.12, "least_direct_gap_by_G₀W₀_plus_r²SCAN's_shift_by_spin–orbit_coupling_in_eV": 2.12, "excess_of_the_least_direct_gap_over_the_band_gap_by_G₀W₀_plus_r²SCAN's_shift_by_spin–orbit_coupling_in_eV": 0}, "notes_on_the_results": {"notes": ["Band gap in G₀W₀, with spin–orbit coupling: 2.12 eV, direct, at Γ. Without the coupling the band gap is 2.12 eV. The steps and the error that follow are of that gap.", "In r²SCAN, G₀W₀'s two edge states lie 1.60 eV apart. With bare exact exchange in place of r²SCAN's exchange and correlation they would lie 6.8 eV apart, so screening takes back 4.7 eV. The quasiparticles' weights Z are 0.77 at the top and 0.80 at the bottom.", "Convergence: 64 k-points, with the screening and the empty bands cut off at 100 eV, give an unconverged 1.94 eV. Extrapolating the mesh, from 32 and 64 points, changes that by +0.01 eV. Extrapolating the basis, by runs with harder PAW files and cutoffs of up to 260 eV on a coarser mesh, and by a remainder that is fitted to higher cutoffs in small cells, changes it by +0.16 eV. The numerical error is about ±0.06 eV, mostly from the basis."], "on_the_method": {"caveats": ["The numerical error is about ±0.06 eV, mostly from the basis."], "uncertainty_of_the_calculation": {"band gap": "0.06 eV"}}}, "run_times": {"this_calculation": ["G₀W₀@r²SCAN quasiparticle energies with their ground state, 7 runs (8 atoms): from 26 s (4 k-points, 420 bands, 100 eV screening cutoff) to 8.5 min (4 k-points, 1,652 bands, 260 eV screening cutoff) on 4 vCPUs, summing to 20 min.", "r²SCAN single point with band energies, 3 runs (8 atoms, 75 k-points): from 4 s (bands at 3 k-points) to 7 s (bands at 5 k-points) on 4 vCPUs, summing to 17 s.", "r²SCAN+SOC single point with band energies (8 atoms, 75 k-points, with a search for the band edges over many further k-points): 24 s on 16 vCPUs (AMD EPYC).", "Together these used 89 vCPU-minutes."]}}